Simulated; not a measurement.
{"material": "amorphous SiO₂/largely crystalline HfO₂ with an oxide layer of 50% Ga and 50% Ti", "family": "dipole layers between amorphous silica and largely crystalline hafnia", "design": {"dopant": "Ga", "codopant": "Ti", "share": 50}, "added_cations_1e14_per_cm2": {"Ga": 3.63, "Ti": 3.63}, "method": "Learned potentials made this structure. NEP89 quenched the two films, and PET-MAD relaxed them, and then, with every mass set to 25 u, melted the middle of the stack at 5000 K, held it at 3200 K for 4.5 ps, cooled it to 1400 K in 9 ps and then to 100 K, and relaxed it. r²SCAN at 500 eV (PAW, Γ point, dipole correction) then relaxed it for up to 12 steps, towards 0.12 eV/Å. Atoms tagged 0 stayed where the potentials put them, and those tagged 2 moved as one body. The undoped stacks' and crystalline oxides' values were calculated beforehand in the DFT code, with the same PAW files. A threshold shift is the vacuum step of a blank, which is the same stack with a layer of HfO₂, less this stack's.", "check_against_measurements": "This method missed its check: for six elements, differences between mean shifts were 0.32 V off, where 0.25 was allowed and predicting no change gives 0.44. That supports a large change's direction, and not its size. The other quantities are unchecked. No measured shift was compared for Ga. Measured with Ti alone, in other stacks: about +0.25 V for 1 nm of its oxide (Maeng et al., Applied Physics Letters 96, 082905, 2010).", "limits": "There is no silicon channel, gate metal or fixed charge, and the layer was put at the interface by hand. The potentials have no explicit long-range electrostatics. PET-MAD's energies favour large dipoles more than r²SCAN's do, so it probably exaggerates differences between layers. The slab's free faces can set its gap. The melt's height is fixed by an assumed volume for each oxide, which the added thickness mostly repeats.", "note": "This is one small glass. Its step scatters from glass to glass by 0.6 to 1.2 V, depending on the layer, so only the mean of many is a prediction. A state's shares are as the DFT code divides it among the atoms, and another division would give other shares.", "zero_of_the_shifts": "The blank only adds HfO₂ to HfO₂, which should shift nothing, yet its vacuum step lies 0.26 ± 0.05 V from that of the stack with no layer, for an unknown cause. So the zero of these shifts is unsure by about that much, and those from the blank were mostly more negative than the measured ones.", "threshold_shift_of_all_cells_V": {"mean": 0.102, "standard_error": 0.063, "cells": 127, "mean_from_the_stack_with_no_layer": 0.364}, "r2SCAN": {"vacuum_step_hafnia_less_silica_eV": -0.898, "slab_gap_eV": 3.409, "highest_filled_state_shares": {"O": 0.95, "Si": 0.0, "Hf": 0.05, "Ga": 0.0, "Ti": 0.0}, "lowest_empty_state_shares": {"O": 0.17, "Si": 0.01, "Hf": 0.02, "Ga": 0.0, "Ti": 0.8}, "threshold_shift_V": -0.393, "largest_force_left_eV_per_angstrom": 0.144, "dopants": {"Ga": {"effective_coordination_number": 4.44, "oxygen_bond_angstrom": 1.896, "share_of_its_oxygens_on_Si": 0.15, "share_of_its_oxygens_on_Hf": 0.69}, "Ti": {"effective_coordination_number": 4.16, "oxygen_bond_angstrom": 1.858, "share_of_its_oxygens_on_Si": 0.62, "share_of_its_oxygens_on_Hf": 0.25}}, "Si_O_Si_bridges": 41, "oxygens_on_one_Si": 14, "O_O_bonds": 0}, "structure_from_the_learned_potentials": {"cell_angstrom": [10.5, 10.5, 29.0], "elements": "O Si O Si O O O Si Si Si Si O O O O O O O Si O O O O O O O O Si Si O O O Si Si Si Si O O O O O Si O Si Si O O Si O O O Si Si Si O O Si O O O O O O O O O O Si Si O O Si O O O Hf Hf O O O O Hf Hf O O Hf O O O Hf Hf O Hf O O O O O O Hf Hf Hf O Hf Hf O O O O O O O O O Hf Hf Hf O O O O Hf Hf O O O Hf O O Hf O Hf Hf O Hf O O O O Hf O O O O Ga O Ga Ti O O O O Ti O O O Ga O Ga O O O Ti O O Ti", "tags": "0001110010001000011100110010001011000011000011100001111111001111101111101221112211222212211111211122221112111111111222212222221111212121221222221111111111111111111111", "positions_angstrom": [[5.39, 8.342, 5.914], [2.246, 3.444, 5.998], [2.34, 6.485, 7.982], [3.522, 9.001, 10.876], [9.249, 5.184, 10.813], [9.162, 7.386, 12.867], [1.194, 2.421, 5.281], [0.856, 8.887, 6.497], [7.941, 4.374, 10.138], [4.861, 2.137, 6.613], [2.404, 6.354, 6.353], [0.125, 1.775, 7.606], [9.192, 9.217, 10.784], [1.341, 10.381, 6.059], [5.27, 7.155, 8.23], [6.27, 3.005, 6.625], [5.158, 4.375, 8.473], [3.375, 3.709, 10.148], [1.964, 1.056, 11.12], [6.202, 7.284, 16.04], [3.773, 2.955, 5.706], [7.704, 4.504, 8.509], [9.138, 9.931, 13.24], [3.669, 4.442, 12.766], [3.962, 6.274, 5.985], [1.108, 8.76, 8.094], [2.502, 8.01, 10.15], [6.443, 4.4, 7.478], [5.823, 9.786, 6.528], [7.312, 9.922, 5.939], [0.003, 1.612, 14.082], [1.628, 7.661, 5.758], [5.748, 6.219, 14.841], [6.996, 1.817, 11.023], [0.986, 2.712, 8.586], [5.941, 8.342, 9.086], [6.418, 5.698, 6.486], [5.719, 9.681, 8.157], [3.119, 0.046, 10.614], [3.658, 6.483, 19.024], [4.353, 1.982, 8.164], [0.433, 1.247, 6.102], [5.031, 0.62, 6.055], [8.786, 10.09, 6.492], [8.524, 8.791, 12.226], [5.042, 8.625, 10.399], [4.856, 7.159, 13.923], [1.553, 7.498, 8.996], [9.752, 8.802, 6.229], [9.444, 0.815, 5.64], [1.853, 4.984, 5.663], [2.735, 3.821, 11.638], [0.289, 5.109, 10.289], [5.188, 8.607, 16.262], [3.519, 8.674, 12.436], [2.421, 2.278, 12.089], [0.13, 0.144, 13.395], [5.612, 2.416, 10.412], [0.121, 3.906, 9.233], [8.699, 10.322, 8.107], [7.507, 8.292, 9.328], [6.958, 5.051, 11.255], [7.023, 1.868, 12.664], [0.419, 6.587, 9.666], [1.413, 1.728, 9.772], [2.088, 3.343, 7.597], [1.38, 4.729, 11.409], [8.233, 9.762, 9.573], [4.618, 3.097, 9.33], [8.162, 2.802, 10.453], [7.313, 0.371, 10.332], [5.295, 6.881, 6.628], [1.066, 6.024, 17.746], [7.851, 0.49, 23.715], [7.523, 9.24, 21.902], [5.355, 5.596, 19.414], [1.06, 2.123, 15.998], [0.947, 4.037, 20.135], [10.292, 0.495, 23.664], [4.994, 9.247, 21.706], [0.966, 9.164, 18.024], [7.916, 0.727, 17.355], [1.16, 3.99, 22.19], [2.6, 3.989, 23.717], [5.041, 7.495, 23.664], [8.996, 5.741, 23.291], [9.251, 4.257, 18.9], [7.851, 3.99, 23.719], [2.273, 2.24, 21.903], [8.751, 2.645, 14.844], [5.231, 9.25, 19.589], [9.519, 1.415, 16.405], [10.214, 2.442, 19.55], [6.177, 0.43, 20.047], [2.601, 0.49, 23.717], [5.382, 9.61, 14.996], [8.86, 4.061, 13.349], [1.001, 2.209, 18.05], [7.523, 2.242, 21.903], [3.745, 5.74, 23.292], [3.746, 9.239, 23.29], [6.41, 3.992, 22.192], [7.433, 3.559, 16.254], [0.042, 5.739, 19.532], [10.171, 9.059, 19.523], [2.273, 9.24, 21.902], [2.25, 3.554, 15.396], [8.852, 8.496, 15.857], [6.855, 5.912, 18.142], [3.575, 1.456, 19.306], [0.655, 0.469, 19.975], [4.87, 3.902, 18.112], [6.031, 9.138, 17.598], [4.959, 4.938, 15.45], [5.324, 2.246, 19.409], [1.159, 0.491, 22.191], [8.997, 2.241, 23.292], [10.292, 3.996, 23.661], [10.246, 2.248, 21.707], [10.153, 3.791, 15.85], [7.851, 7.49, 23.716], [1.16, 7.491, 22.189], [8.996, 9.24, 23.291], [2.6, 7.489, 23.715], [10.244, 9.25, 21.705], [10.244, 5.749, 21.705], [2.434, 7.619, 18.047], [8.943, 6.055, 16.716], [9.142, 7.261, 19.161], [7.936, 7.663, 17.491], [2.273, 5.739, 21.902], [2.162, 0.458, 18.392], [6.41, 7.491, 22.191], [3.701, 8.096, 16.57], [6.41, 0.49, 22.19], [6.119, 7.53, 20.04], [7.523, 5.74, 21.905], [10.292, 7.496, 23.661], [3.363, 9.277, 18.995], [3.746, 2.24, 23.292], [4.995, 2.246, 21.708], [5.041, 3.995, 23.663], [5.041, 0.492, 23.663], [4.994, 5.749, 21.707], [8.088, 4.652, 17.559], [0.793, 9.522, 14.357], [0.151, 5.508, 16.183], [10.051, 8.157, 14.573], [6.065, 1.635, 17.582], [0.571, 6.78, 14.98], [4.928, 2.442, 14.911], [7.083, 5.808, 14.061], [5.189, 8.835, 13.155], [7.378, 1.089, 15.193], [6.247, 3.93, 20.169], [2.347, 0.706, 16.466], [3.721, 3.888, 14.47], [1.062, 7.517, 20.038], [5.588, 3.23, 16.539], [0.836, 0.247, 11.948], [5.07, 0.186, 12.796], [8.513, 1.684, 18.952], [8.162, 5.507, 12.665], [8.548, 9.53, 18.328], [6.939, 8.651, 12.427], [5.912, 1.109, 14.038]]}, "structure_after_r2SCAN": {"cell_angstrom": [10.5, 10.5, 29.0], "elements": "O Si O Si O O O Si Si Si Si O O O O O O O Si O O O O O O O O Si Si O O O Si Si Si Si O O O O O Si O Si Si O O Si O O O Si Si Si O O Si O O O O O O O O O O Si Si O O Si O O O Hf Hf O O O O Hf Hf O O Hf O O O Hf Hf O Hf O O O O O O Hf Hf Hf O Hf Hf O O O O O O O O O Hf Hf Hf O O O O Hf Hf O O O Hf O O Hf O Hf Hf O Hf O O O O Hf O O O O Ga O Ga Ti O O O O Ti O O O Ga O Ga O O O Ti O O Ti", "tags": "0001110010001000011100110010001011000011000011100001111111001111101111101221112211222212211111211122221112111111111222212222221111212121221222221111111111111111111111", "positions_angstrom": [[5.39, 8.342, 5.914], [2.246, 3.444, 5.998], [2.34, 6.485, 7.982], [3.548, 9.016, 10.857], [9.263, 5.2, 10.749], [9.396, 7.315, 12.745], [1.194, 2.421, 5.281], [0.856, 8.887, 6.497], [7.965, 4.347, 10.123], [4.861, 2.137, 6.613], [2.404, 6.354, 6.353], [0.125, 1.775, 7.606], [9.32, 9.123, 10.662], [1.341, 10.381, 6.059], [5.27, 7.155, 8.23], [6.27, 3.005, 6.625], [5.158, 4.375, 8.473], [3.428, 3.675, 10.169], [2.057, 1.028, 11.043], [6.45, 7.284, 15.928], [3.773, 2.955, 5.706], [7.704, 4.504, 8.509], [9.23, 9.927, 13.071], [3.678, 4.413, 12.774], [3.962, 6.274, 5.985], [1.108, 8.76, 8.094], [2.524, 8.038, 10.13], [6.443, 4.4, 7.478], [5.823, 9.786, 6.528], [7.312, 9.922, 5.939], [0.171, 1.532, 13.837], [1.628, 7.661, 5.758], [5.946, 6.225, 14.751], [7.085, 1.801, 11.038], [0.986, 2.712, 8.586], [5.941, 8.342, 9.086], [6.418, 5.698, 6.486], [5.719, 9.681, 8.157], [3.25, 0.07, 10.521], [4.472, 6.844, 18.824], [4.353, 1.982, 8.164], [0.433, 1.247, 6.102], [5.031, 0.62, 6.055], [8.786, 10.09, 6.492], [8.698, 8.701, 12.129], [5.081, 8.586, 10.435], [5.106, 7.136, 13.753], [1.553, 7.498, 8.996], [9.752, 8.802, 6.229], [9.444, 0.815, 5.64], [1.853, 4.984, 5.663], [2.761, 3.779, 11.645], [0.318, 5.095, 10.292], [5.496, 8.645, 16.076], [3.588, 8.742, 12.426], [2.47, 2.221, 12.067], [0.25, 0.027, 13.219], [5.696, 2.399, 10.405], [0.121, 3.906, 9.233], [8.699, 10.322, 8.107], [7.508, 8.29, 9.3], [7.002, 4.998, 11.266], [7.207, 1.913, 12.688], [0.457, 6.581, 9.699], [1.472, 1.733, 9.736], [2.088, 3.343, 7.597], [1.395, 4.672, 11.408], [8.28, 9.73, 9.564], [4.668, 3.075, 9.34], [8.234, 2.779, 10.414], [7.411, 0.34, 10.382], [5.295, 6.881, 6.628], [1.708, 5.828, 17.509], [8.356, 0.3, 23.419], [8.028, 9.05, 21.606], [5.946, 5.471, 19.102], [1.142, 1.994, 15.759], [1.397, 3.843, 19.843], [10.797, 0.305, 23.368], [5.499, 9.056, 21.41], [1.368, 9.028, 17.714], [8.142, 0.5, 17.202], [1.666, 3.8, 21.894], [3.105, 3.799, 23.421], [5.546, 7.304, 23.368], [9.502, 5.55, 22.994], [9.694, 4.057, 18.603], [8.356, 3.8, 23.423], [2.779, 2.05, 21.607], [8.81, 2.435, 14.516], [5.587, 8.954, 19.315], [9.657, 1.233, 16.107], [10.545, 2.279, 19.33], [6.462, 0.231, 19.729], [3.106, 0.299, 23.421], [5.59, 9.595, 14.749], [9.049, 4.02, 13.184], [1.187, 2.013, 17.749], [8.028, 2.051, 21.607], [4.25, 5.549, 22.996], [4.251, 9.048, 22.994], [6.916, 3.801, 21.896], [7.648, 3.529, 15.848], [0.513, 5.538, 19.189], [10.615, 8.917, 19.249], [2.778, 9.05, 21.606], [2.22, 3.749, 15.336], [9.156, 8.288, 15.621], [7.41, 5.619, 17.756], [3.839, 1.558, 18.91], [1.118, 0.306, 19.696], [5.153, 3.911, 17.947], [6.34, 9.294, 17.334], [5.099, 4.98, 15.365], [5.654, 2.115, 19.21], [1.665, 0.3, 21.895], [9.502, 2.05, 22.996], [10.797, 3.805, 23.365], [10.751, 2.057, 21.41], [10.224, 3.657, 15.713], [8.357, 7.3, 23.42], [1.666, 7.3, 21.893], [9.501, 9.05, 22.995], [3.106, 7.298, 23.419], [10.75, 9.059, 21.409], [10.749, 5.559, 21.409], [2.86, 7.558, 17.899], [9.683, 5.964, 16.612], [9.642, 7.094, 18.997], [8.45, 7.39, 17.321], [2.778, 5.549, 21.606], [2.536, 0.396, 18.054], [6.915, 7.3, 21.895], [3.999, 8.162, 16.356], [6.915, 0.299, 21.894], [6.815, 7.376, 19.715], [8.028, 5.549, 21.608], [10.797, 7.305, 23.365], [3.712, 9.32, 18.788], [4.251, 2.049, 22.996], [5.501, 2.056, 21.412], [5.546, 3.804, 23.367], [5.547, 0.302, 23.367], [5.499, 5.559, 21.411], [8.77, 4.404, 17.03], [0.957, 9.412, 14.14], [0.883, 5.18, 15.873], [10.398, 7.914, 14.403], [6.439, 1.667, 17.388], [0.995, 6.572, 14.699], [5.0, 2.439, 14.845], [7.305, 5.742, 14.065], [5.36, 8.79, 12.934], [7.467, 0.94, 15.029], [6.732, 3.758, 19.873], [2.6, 0.733, 16.091], [3.825, 3.923, 14.49], [1.582, 7.345, 19.731], [5.884, 3.238, 16.392], [0.957, 0.112, 11.773], [5.355, 0.164, 12.562], [8.886, 1.433, 18.741], [8.297, 5.47, 12.604], [8.951, 9.312, 18.104], [7.125, 8.481, 12.269], [5.958, 1.023, 13.993]]}, "run_times": ["melt and quench of 2 cells with the learned potential PET-MAD, 64 runs (166 atoms): 3,446 to 5,649 s each on 4 vCPUs (AMD EPYC).", "r²SCAN relaxation, 128 runs (166 atoms): 92 to 744 s each on 16 vCPUs (AMD EPYC, Intel Xeon).", "HSE06 single point, 4 runs (166 atoms): 446 to 1,304 s each on 16 vCPUs (AMD EPYC, Intel Xeon)."]}